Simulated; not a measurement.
{"material": "amorphous SiO₂/largely crystalline HfO₂ with an oxide layer of Sm, at 10.9×10¹⁴ cations/cm²", "family": "thinner and thicker dipole layers between amorphous silica and largely crystalline hafnia", "design": {"dopant": "Sm", "codopant": null, "share": 50, "cations": 12}, "added_cations_1e14_per_cm2": {"Sm": 10.88}, "method": "Learned potentials made this structure. NEP89 quenched the two films, and PET-MAD relaxed them, and then, with every mass set to 25 u, melted the middle of the stack at 5000 K, held it at 3200 K for 4.5 ps, cooled it to 1400 K in 9 ps and then to 100 K, and relaxed it. r²SCAN in our DFT code at 500 eV (PAW, Γ point, dipole correction) then relaxed it for up to 12 steps, towards 0.12 eV/Å. Atoms tagged 0 stayed where the potentials put them, and those tagged 2 moved as one body. The undoped stacks' and crystalline oxides' values were calculated beforehand in our DFT code, with the same PAW files. A threshold shift is the vacuum step of a blank, which is the same stack with a layer of HfO₂, less this stack's. The learned potential is poor for open 4f shells, so it melted Y in place of Sm, and only the DFT relaxation tells the two apart. There Sm is trivalent, with its 4f electrons held in the core, so their levels are left out of the gap. The blank's layer has as many cations as this one. What HSE06 adds to the blank is taken from a blank with eight. No cell was tested for whether bonds still join the silica to the hafnia.", "check_against_measurements": "At this dose the method failed its check. With La, Al and Y, mean shifts from the blank were 0.37 V off, where predicting no shift gives 0.29, though the three came out in the measured order. From the stack with no layer, which wasn't the check's zero, they were 0.20 V off. The measured values were interpolated or scaled from other doses, and the other elements and quantities are unchecked at this one. No measured shift was compared for Sm.", "limits": "There is no silicon channel, gate metal or fixed charge, and the layer was put at the interface by hand. The potentials have no explicit long-range electrostatics. PET-MAD's energies favour large dipoles more than r²SCAN's do, so it probably exaggerates differences between layers. The slab's free faces can set its gap. The melt's height is fixed by an assumed volume for each oxide, which the added thickness mostly repeats.", "note": "This is one small glass. Its step scatters from glass to glass by 0.6 to 1.2 V, depending on the layer, so only the mean of many is a prediction. A state's shares are as our DFT code divides it among the atoms, and another division would give other shares.", "caution": "Some of these results are doubtful; see the notes after them.", "zero_of_the_shifts": "The blank only adds HfO₂ to HfO₂, which should shift nothing, yet its vacuum step lies 0.41 ± 0.05 V from that of the stack with no layer, for an unknown cause. So the zero of these shifts is unsure by about that much, and those from the blank were mostly more negative than the measured ones.", "threshold_shift_of_all_cells_V": {"mean": -0.687, "standard_error": 0.083, "cells": 125, "mean_from_the_stack_with_no_layer": -0.275}, "r2SCAN": {"vacuum_step_hafnia_less_silica_eV": -0.571, "slab_gap_eV": 4.042, "highest_filled_state_shares": {"O": 0.96, "Si": 0.0, "Hf": 0.04, "Sm": 0.0}, "lowest_empty_state_shares": {"O": 0.56, "Si": 0.06, "Hf": 0.02, "Sm": 0.37}, "threshold_shift_V": -0.459, "largest_force_left_eV_per_angstrom": 0.133, "dopants": {"Sm": {"effective_coordination_number": 5.63, "oxygen_bond_angstrom": 2.321, "share_of_its_oxygens_on_Si": 0.32, "share_of_its_oxygens_on_Hf": 0.53}}, "Si_O_Si_bridges": 43, "oxygens_on_one_Si": 10, "O_O_bonds": 0}, "structure_from_the_learned_potentials": {"cell_angstrom": [10.5, 10.5, 31.0], "elements": "O Si O Si O O Si Si O Si O Si O O O O Si O O O O Si Si O O O Si O O O O O Si O O O O Si O O O O Si O O Si Si Si O O O Si O O Si O O O O O O Si Si O O O O O Si Si Si Si O Hf O O Hf O O O Hf Hf O O O Hf O Hf O Hf O O Hf O O O O Hf O O O O O Hf Hf O O Hf Hf O O Hf Hf O Hf O O Hf O O O O O O O O Hf O Hf O Hf O O O O O O Hf O O O Hf Hf Hf Sm O O O Sm Sm Sm O Sm O O O Sm O O O Sm O O Sm O O Sm Sm O O O Sm Sm O", "tags": "001110000111110001010111100110010101011101101011111100110110000000000011112222222112121111212222121111112121222222222121111222211122121211112111111111111111111111111111111111", "positions_angstrom": [[10.264, 2.8, 5.549], [2.263, 7.018, 7.093], [4.386, 3.972, 13.843], [7.195, 1.241, 12.409], [3.831, 7.056, 11.122], [3.798, 2.827, 8.338], [10.419, 5.594, 7.589], [8.931, 3.667, 6.058], [3.517, 6.931, 6.09], [4.976, 7.908, 11.902], [4.136, 0.882, 10.053], [3.598, 2.435, 9.936], [7.745, 4.564, 11.839], [5.315, 9.094, 10.817], [2.628, 7.058, 8.674], [5.298, 7.05, 7.914], [6.586, 6.3, 8.506], [7.633, 0.274, 13.68], [7.691, 7.498, 8.571], [8.698, 6.694, 10.766], [1.378, 5.684, 6.91], [8.911, 0.524, 14.779], [7.43, 9.089, 16.649], [8.819, 2.691, 9.945], [0.847, 0.148, 11.154], [4.754, 1.205, 6.397], [3.985, 2.627, 6.734], [6.713, 0.695, 10.939], [8.705, 1.831, 15.752], [5.816, 10.239, 8.368], [1.142, 0.468, 6.179], [4.521, 8.37, 13.381], [9.658, 3.0, 8.619], [7.68, 7.613, 17.207], [2.437, 2.69, 6.186], [1.759, 3.499, 12.884], [10.167, 6.987, 8.365], [7.292, 6.007, 11.236], [4.392, 3.108, 11.226], [5.938, 2.008, 13.097], [7.506, 3.908, 5.272], [1.443, 8.153, 10.642], [5.516, 10.477, 10.007], [3.308, 9.922, 7.489], [10.312, 4.045, 11.493], [5.055, 7.336, 6.327], [0.637, 9.486, 10.094], [9.064, 7.566, 9.428], [6.378, 5.653, 9.95], [8.505, 2.198, 12.358], [9.564, 9.005, 9.928], [4.442, 2.744, 12.843], [1.452, 8.335, 6.585], [1.031, 9.946, 8.586], [2.45, 6.934, 10.289], [2.048, 2.828, 10.385], [5.306, 8.948, 6.103], [1.874, 5.478, 10.783], [6.344, 6.969, 12.138], [5.923, 6.235, 5.461], [10.247, 4.506, 8.771], [1.723, 9.815, 7.164], [6.281, 4.722, 6.033], [6.855, 5.044, 7.522], [4.933, 3.802, 6.105], [8.547, 2.899, 7.44], [9.44, 5.187, 6.368], [0.447, 2.175, 8.034], [0.943, 2.064, 6.464], [4.836, 10.209, 7.062], [1.444, 4.041, 11.394], [8.843, 3.445, 11.385], [2.678, 0.059, 19.967], [2.474, 6.363, 18.098], [0.649, 6.383, 25.665], [0.644, 8.825, 25.727], [9.398, 2.437, 25.304], [2.394, 6.432, 23.706], [4.144, 6.382, 25.664], [2.395, 1.185, 23.722], [2.394, 7.678, 25.296], [4.123, 4.06, 20.283], [5.747, 2.361, 16.093], [9.395, 9.157, 23.913], [7.636, 7.851, 21.859], [5.897, 2.437, 25.304], [4.148, 0.01, 22.088], [5.875, 1.466, 21.62], [4.088, 7.47, 17.435], [2.361, 6.72, 21.624], [5.892, 6.436, 23.706], [5.823, 0.041, 20.108], [0.648, 5.019, 24.188], [2.395, 3.903, 23.907], [7.646, 8.825, 25.728], [0.646, 3.581, 25.723], [7.614, 0.017, 22.042], [9.395, 7.681, 25.297], [2.243, 2.763, 16.291], [4.144, 5.268, 21.998], [9.087, 7.871, 19.785], [5.96, 5.218, 20.148], [4.128, 0.482, 17.02], [9.357, 6.632, 21.561], [4.146, 10.271, 24.204], [0.666, 0.092, 21.989], [9.398, 6.433, 23.71], [0.674, 4.045, 20.221], [7.647, 10.273, 24.207], [5.897, 3.907, 23.909], [7.647, 1.139, 25.681], [2.396, 2.434, 25.305], [0.646, 10.271, 24.205], [9.399, 3.903, 23.905], [7.649, 5.019, 24.186], [0.649, 1.138, 25.681], [4.144, 8.823, 25.725], [9.493, 1.372, 21.549], [4.147, 1.137, 25.68], [0.852, 4.789, 18.056], [5.66, 2.7, 19.828], [7.622, 2.555, 18.167], [9.658, 2.648, 19.718], [5.897, 9.161, 23.917], [7.649, 3.582, 25.719], [5.896, 1.189, 23.722], [5.895, 7.679, 25.296], [5.89, 7.964, 19.942], [7.619, 9.234, 20.376], [9.219, 0.024, 20.016], [4.145, 5.019, 24.188], [2.395, 9.158, 23.914], [7.668, 5.324, 22.068], [9.396, 1.184, 23.724], [0.624, 7.751, 21.533], [7.644, 6.384, 25.659], [2.37, 5.376, 20.08], [2.372, 1.369, 21.567], [0.643, 5.253, 21.996], [7.671, 2.504, 21.466], [4.145, 3.58, 25.721], [7.698, 3.809, 19.808], [4.192, 9.182, 20.501], [5.973, 6.59, 21.661], [5.847, 1.258, 18.144], [7.616, 5.033, 18.129], [0.841, 7.522, 18.029], [9.402, 5.205, 20.043], [0.929, 4.382, 15.828], [5.066, 0.56, 14.988], [9.222, 1.046, 17.962], [2.738, 7.882, 19.847], [4.572, 7.241, 15.335], [10.363, 0.573, 14.134], [4.115, 4.742, 18.271], [0.691, 2.598, 21.715], [7.57, 3.857, 16.236], [3.572, 1.412, 13.388], [6.05, 9.169, 15.781], [4.101, 2.545, 21.778], [4.144, 3.952, 16.013], [7.394, 10.105, 17.981], [9.396, 5.013, 16.0], [9.466, 6.319, 17.928], [5.766, 5.538, 15.99], [2.635, 5.774, 15.998], [2.367, 1.34, 17.952], [0.695, 9.088, 19.664], [0.64, 0.171, 18.0], [2.41, 2.757, 19.796], [8.702, 9.744, 15.821], [5.879, 6.371, 18.177], [1.389, 1.271, 12.832], [4.18, 7.808, 21.947]]}, "structure_after_r2SCAN": {"cell_angstrom": [10.5, 10.5, 31.0], "elements": "O Si O Si O O Si Si O Si O Si O O O O Si O O O O Si Si O O O Si O O O O O Si O O O O Si O O O O Si O O Si Si Si O O O Si O O Si O O O O O O Si Si O O O O O Si Si Si Si O Hf O O Hf O O O Hf Hf O O O Hf O Hf O Hf O O Hf O O O O Hf O O O O O Hf Hf O O Hf Hf O O Hf Hf O Hf O O Hf O O O O O O O O Hf O Hf O Hf O O O O O O Hf O O O Hf Hf Hf Sm O O O Sm Sm Sm O Sm O O O Sm O O O Sm O O Sm O O Sm Sm O O O Sm Sm O", "tags": "001110000111110001010111100110010101011101101011111100110110000000000011112222222112121111212222121111112121222222222121111222211122121211112111111111111111111111111111111111", "positions_angstrom": [[10.264, 2.8, 5.549], [2.263, 7.018, 7.093], [4.573, 4.044, 13.471], [7.427, 1.17, 12.2], [3.913, 7.049, 11.004], [3.798, 2.827, 8.338], [10.419, 5.594, 7.589], [8.931, 3.667, 6.058], [3.517, 6.931, 6.09], [5.037, 7.899, 11.785], [4.185, 0.853, 10.062], [3.695, 2.42, 9.907], [7.812, 4.52, 11.83], [5.465, 9.095, 10.778], [2.628, 7.058, 8.674], [5.298, 7.05, 7.914], [6.586, 6.3, 8.506], [7.737, -0.025, 13.286], [7.691, 7.498, 8.571], [8.7, 6.693, 10.767], [1.378, 5.684, 6.91], [9.074, -0.018, 14.361], [7.569, 8.467, 16.214], [8.807, 2.704, 9.93], [0.94, 0.23, 11.073], [4.754, 1.205, 6.397], [3.985, 2.627, 6.734], [6.859, 0.701, 10.744], [8.986, 1.31, 15.295], [5.816, 10.239, 8.368], [1.142, 0.468, 6.179], [4.499, 8.408, 13.207], [9.658, 3.0, 8.619], [7.879, 6.986, 16.702], [2.437, 2.69, 6.186], [1.735, 3.547, 12.901], [10.167, 6.987, 8.365], [7.325, 5.962, 11.239], [4.689, 3.155, 10.97], [6.271, 2.08, 12.856], [7.506, 3.908, 5.272], [1.495, 8.181, 10.659], [5.582, 10.488, 9.969], [3.308, 9.922, 7.489], [10.382, 4.073, 11.394], [5.055, 7.336, 6.327], [0.672, 9.511, 10.108], [9.07, 7.575, 9.432], [6.401, 5.647, 9.951], [8.76, 2.114, 12.31], [9.602, 8.994, 9.961], [4.788, 2.762, 12.563], [1.452, 8.335, 6.585], [1.031, 9.946, 8.586], [2.471, 6.952, 10.279], [2.197, 2.852, 10.456], [5.306, 8.948, 6.103], [1.929, 5.506, 10.817], [6.338, 6.898, 12.156], [5.923, 6.235, 5.461], [10.247, 4.506, 8.771], [1.723, 9.815, 7.164], [6.281, 4.722, 6.033], [6.855, 5.044, 7.522], [4.933, 3.802, 6.105], [8.547, 2.899, 7.44], [9.44, 5.187, 6.368], [0.447, 2.175, 8.034], [0.943, 2.064, 6.464], [4.836, 10.209, 7.062], [1.509, 4.053, 11.383], [8.937, 3.429, 11.373], [2.949, -0.551, 19.479], [2.665, 5.717, 17.677], [0.866, 5.722, 25.21], [0.861, 8.164, 25.272], [9.615, 1.776, 24.849], [2.612, 5.771, 23.251], [4.361, 5.721, 25.208], [2.613, 0.524, 23.267], [2.612, 7.017, 24.84], [4.318, 3.4, 19.871], [5.93, 1.736, 15.618], [9.612, 8.496, 23.458], [7.852, 7.195, 21.444], [6.114, 1.776, 24.849], [4.346, -0.632, 21.648], [6.086, 0.821, 21.188], [4.249, 6.845, 16.971], [2.59, 6.061, 21.19], [6.109, 5.775, 23.251], [6.04, -0.616, 19.709], [0.865, 4.358, 23.733], [2.612, 3.242, 23.452], [7.863, 8.164, 25.273], [0.863, 2.92, 25.268], [7.827, -0.631, 21.612], [9.612, 7.02, 24.842], [2.103, 2.037, 15.423], [4.35, 4.62, 21.557], [9.289, 7.234, 19.368], [6.144, 4.559, 19.714], [4.153, -0.015, 16.398], [9.571, 5.982, 21.126], [4.363, 9.61, 23.749], [0.899, -0.567, 21.506], [9.615, 5.772, 23.254], [0.876, 3.414, 19.776], [7.864, 9.612, 23.752], [6.114, 3.246, 23.454], [7.864, 0.478, 25.226], [2.613, 1.774, 24.85], [0.863, 9.61, 23.75], [9.616, 3.242, 23.45], [7.866, 4.358, 23.731], [0.866, 0.477, 25.226], [4.361, 8.162, 25.27], [9.702, 0.737, 21.103], [4.364, 0.476, 25.225], [1.082, 4.12, 17.608], [5.851, 2.049, 19.428], [7.738, 1.917, 17.733], [9.859, 2.014, 19.249], [6.114, 8.5, 23.462], [7.866, 2.921, 25.264], [6.113, 0.528, 23.267], [6.112, 7.018, 24.84], [6.101, 7.335, 19.546], [7.829, 8.588, 19.972], [9.41, -0.609, 19.591], [4.362, 4.358, 23.733], [2.612, 8.496, 23.459], [7.875, 4.66, 21.605], [9.614, 0.523, 23.268], [0.844, 7.07, 21.128], [7.861, 5.723, 25.204], [2.586, 4.725, 19.641], [2.588, 0.723, 21.11], [0.87, 4.585, 21.55], [7.89, 1.845, 21.022], [4.362, 2.919, 25.266], [7.894, 3.163, 19.371], [4.409, 8.534, 20.09], [6.187, 5.941, 21.222], [5.935, 0.584, 17.69], [7.845, 4.371, 17.712], [1.103, 6.908, 17.567], [9.614, 4.559, 19.621], [1.029, 3.97, 15.142], [5.186, -0.096, 14.42], [9.369, 0.402, 17.484], [2.985, 7.213, 19.421], [4.648, 6.509, 14.811], [10.503, -0.144, 13.718], [4.269, 4.014, 17.804], [0.891, 1.942, 21.256], [7.721, 3.284, 15.731], [3.884, 1.459, 13.048], [6.19, 8.556, 15.39], [4.3, 1.904, 21.359], [4.234, 3.237, 15.601], [7.543, 9.41, 17.587], [9.501, 4.612, 15.451], [9.682, 5.723, 17.491], [5.942, 4.87, 15.602], [2.819, 5.22, 15.582], [2.406, 0.853, 17.386], [0.933, 8.489, 19.267], [0.836, -0.518, 17.498], [2.615, 2.123, 19.376], [8.778, 9.212, 15.374], [6.082, 5.766, 17.735], [1.581, 1.17, 12.934], [4.395, 7.165, 21.538]]}, "notes_on_the_results": {"known_limit": "Where our DFT code holds a lanthanide's 4f shell in the core, it uses pslibrary's PAW files with an added f projector. That projector was set by agreement with VASP, so a repeat in VASP isn't wholly independent. "}, "run_times": ["melt and quench of 2 cells with the learned potential PET-MAD, 64 runs (174 atoms): 2,109 to 6,602 s each on 4 vCPUs (AMD EPYC, Intel Xeon).", "r²SCAN relaxation in our DFT code, 126 runs (174 atoms): 210 to 1,578 s each on 16 vCPUs (AMD EPYC, Intel Xeon).", "HSE06 single point in our DFT code, 4 runs (174 atoms): 785 to 1,140 s each on 16 vCPUs (AMD EPYC, Intel Xeon)."]}